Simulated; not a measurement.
{"formula": "C21H14BrClN2", "space_group": "P-1", "property": "point defect", "of": {"defect": "Br vacancy"}, "method": {"name": "DD-RSH-CAM supercell at one k-point, with the atoms held where r²SCAN+rVV10 left them after a search in PBEsol, and corrected for its size", "program": "VASP 6.6.1, with our DFT code for the band gap and the permittivities, and pydefect 0.10.1 for the correction", "known_error": "Seven anion vacancies' levels were 0.2 eV from measured ones on average."}, "notes": ["Charges from +3 to −1 were calculated, in a supercell of 156 atoms whose images lie 10.3 Å apart. There, at one mean-value k-point, away from Γ, VASP relaxed nine defect structures with PBEsol, and then, with r²SCAN+rVV10, the best at each charge that the defect held. A relaxation stops, often at its first step in the second functional, once it is predicted to gain under 4 meV more in the first or 8 meV in the second, and that gain is counted. One that runs out of steps may have up to 50 meV left. The size correction (after Kumagai and Oba) uses a static permittivity of 2.6 to 4.2 by axis.", "The remaining notes are on the crystal's structure and ground state.", "In a crystal of molecules, the gap in r²SCAN+rVV10 was typically 35 to 45% narrower than by G₀W₀ in our tests."], "structure": {"cell": {"a": 5.809, "b": 8.802, "c": 16.182, "alpha": 85.43, "beta": 85.9, "gamma": 87.03}, "sites": [["C", "2i", 0.0049, 0.2645, 0.3325], ["C", "2i", 0.026, 0.6347, 0.2248], ["C", "2i", 0.0442, 0.0752, 0.851], ["C", "2i", 0.0648, 0.6368, 0.7327], ["C", "2i", 0.1664, 0.8447, 0.1353], ["C", "2i", 0.1757, 0.3395, 0.3689], ["C", "2i", 0.1865, 0.2877, 0.762], ["C", "2i", 0.19, 0.6022, 0.8778], ["C", "2i", 0.2029, 0.6991, 0.1734], ["C", "2i", 0.2205, 0.142, 0.8], ["C", "2i", 0.2253, 0.6608, 0.7952], ["C", "2i", 0.2276, 0.1691, 0.4968], ["C", "2i", 0.3092, 0.2844, 0.4392], ["C", "2i", 0.3352, 0.6365, 0.9375], ["C", "2i", 0.3536, 0.1161, 0.5635], ["C", "2i", 0.352, 0.7053, 0.4825], ["C", "2i", 0.413, 0.7529, 0.7735], ["C", "2i", 0.4392, 0.2132, 0.1676], ["C", "2i", 0.4362, 0.8213, 0.4272], ["C", "2i", 0.4813, 0.2709, 0.0858], ["C", "2i", 0.4795, 0.6538, 0.5493], ["H", "2i", 0.0509, 0.8496, 0.6519], ["H", "2i", 0.0446, 0.5322, 0.8965], ["H", "2i", 0.0719, 0.9614, 0.8807], ["H", "2i", 0.0626, 0.1214, 0.4896], ["H", "2i", 0.1906, 0.6555, 0.4728], ["H", "2i", 0.3028, 0.8957, 0.0947], ["H", "2i", 0.3031, 0.5937, 1.0017], ["H", "2i", 0.322, 0.3402, 0.7215], ["H", "2i", 0.2911, 0.0265, 0.6079], ["H", "2i", 0.2942, 0.1422, 0.1853], ["H", "2i", 0.3671, 0.636, 0.1644], ["H", "2i", 0.3851, 0.0808, 0.7896], ["H", "2i", 0.4154, 0.564, 0.5932], ["H", "2i", 0.4448, 0.7981, 0.7097], ["N", "2i", 0.0638, 0.4891, 0.2677], ["N", "2i", 0.2101, 0.4768, 0.3294], ["Br", "2i", 0.2896, 0.2184, 0.0029], ["Cl", "2i", 0.2735, 0.8916, 0.3454]], "relaxed_in": "r²SCAN+rVV10", "starting_structure": "a measured one from the Crystallography Open Database"}, "values": {"host_band_gap_eV": 5.37, "stable_charges": [0, -1], "transition_levels": [{"charges": "0/-1", "above_valence_band_eV": 3.94, "below_conduction_band_eV": 1.43}]}, "ground_state": {"method": "r²SCAN+rVV10", "program": "our DFT code", "energy_above_hull_meV_per_atom": 283, "magnetic_order": "none"}, "notes_on_the_results": {"notes": ["VASP then ran DD-RSH-CAM on three of the defect's structures and on the perfect cell, with the atoms held. Those are the states that were stable in r²SCAN or might become so, and the hybrid hasn't tested any other charge. The valence-band top is the perfect cell's highest level, moved by r²SCAN's step from its k-point to the true top, and the gap of 5.4 eV is DD-RSH-CAM's by our DFT code. DD-RSH-CAM's share of exact exchange falls from 100% at short range to 31% at long range, which is the inverse of the crystal's electronic permittivity, and is half way between at 0.4 Å.", "As the Fermi level rises through the gap, the defect's charge goes from 0 to −1. (0/−1) lies 3.94 eV above the valence-band top and 1.43 eV below the conduction-band bottom. No positive state was found to be stable in the gap.", "Counting from the valence-band top, the study from r²SCAN+rVV10's energies, in HSE06's gap of 4.0 eV, has (0/−1) at 3.17 eV. That puts (0/−1) 0.84 eV below HSE06's conduction-band bottom.", "At a charge of 0, with one unpaired electron and 67% of the atoms' spin on one C, its nearest C (at first 1.90 Å away) moves about 0.05 Å outwards. At a charge of −1, its nearest C (at first 1.90 Å away) moves about 0.1 Å inwards.", "The remaining notes are on the crystal's structure and ground state.", "Its volume ends 7% smaller than in the measured structure from which it began. The calculation leaves out thermal and zero-point expansion."]}, "run_times": {"this_property": ["Our DFT code, r²SCAN DFPT permittivity and Born charges with their ground state (78 atoms, 12 k-points, further k-points of its own for the field's response): 43 s on 16 vCPUs (Intel Xeon).", "Our DFT code, RPA@r²SCAN dielectric matrix at one q-point with its ground state (78 atoms, 2 k-points, 3,428 empty bands, 100 eV screening cutoff): 8.6 min on 16 vCPUs (Intel Xeon).", "Our DFT code, DD-RSH-CAM single point (78 atoms, 8 k-points): 3.6 min on 32 vCPUs (Intel Xeon).", "Our DFT code, DD-RSH-CAM's screened stand-in single point with band energies (78 atoms, 8 k-points, bands at 4 k-points): 3.6 min on 32 vCPUs (AMD EPYC).", "Our DFT code, r²SCAN single point, 2 runs (78 atoms): 12 s (12 k-points) and 40 s (56 k-points) on 16 vCPUs (Intel Xeon).", "Our DFT code, r²SCAN single point with band energies, 4 runs (78 atoms): from 16 s (24 k-points, bands at 4 k-points) to 74 s (12 k-points, bands at 59 k-points) on 16 vCPUs (Intel Xeon), summing to 2.6 min.", "Our DFT code, HSE06 single point with band energies (78 atoms, 8 k-points, bands at 4 k-points): 5.5 min on 32 vCPUs (Intel Xeon).", "Our DFT code, r²SCAN DFPT Γ-point phonons, permittivity and Born charges with their ground state (78 atoms, 12 k-points, further k-points of its own for the field's response): 4.8 min on 16 vCPUs (Intel Xeon).", "pydefect, finite-size charge corrections, 10 runs: 2 to 4 s each on 4 vCPUs, summing to 26 s.", "Its runs, timed or not, include those on the perfect crystal, and the semilocal search for the defect's structures."]}}